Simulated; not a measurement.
{"formula": "La3PdSi2", "space_group": "Pnma", "property": "Bader charges", "method": {"name": "r²SCAN, with Bader's analysis of the density", "program": "our DFT code", "known_error": "In our tests on over 100 crystals, our DFT code's and VASP's mean charges of an element differed by 0.01 e in the median, and by about 0.3 e at most, in perchlorates, where our DFT code's match a calculation with all the electrons."}, "notes": ["Sites are numbered by element in the order of the structure's list, and are given only where an element's atoms differ by 0.05 e or more.", "A Bader charge is not an oxidation state: in a salt it's usually smaller, and in an alloy it also counts how the atoms share the space.", "Our own script averages the atoms' charges, and gives any maximum of the density on a bond between two like atoms of a non-metal or metalloid to those atoms.", "Electrons between the atoms, as in an electride, count as an atom's unless the density has a maximum there."], "caution": "The crystal's structure or ground state is in some doubt; see the notes after the results.", "values": {"mean_charges_e": {"La": 1.35, "Pd": -1.1, "Si": -1.47}, "charges_of_unlike_sites_e": {"La1": 1.4, "La2": 1.31, "La3": 1.34, "Si1": -1.64, "Si2": -1.3}, "mean_basin_volumes_Å3": {"La": 25.5, "Pd": 23.3, "Si": 31.0}}, "structure": {"cell": {"a": 12.065, "b": 4.433, "c": 12.104}, "sites": [["La", "4c", 0.0578, 0.25, 0.1285], ["La", "4c", 0.2132, 0.25, 0.8075], ["La", "4c", 0.3798, 0.25, 0.0575], ["Pd", "4c", 0.1259, 0.25, 0.3715], ["Si", "4c", 0.3062, 0.25, 0.4949], ["Si", "4c", 0.4761, 0.25, 0.8132]], "relaxed_in": "r²SCAN", "starting_structure": "a calculated one from the Alexandria database"}, "ground_state": {"method": "r²SCAN", "program": "our DFT code", "energy_above_hull_meV_per_atom": 1, "magnetic_order": "ferromagnetic", "kind_of_order_is_decided_in_this_method": false}, "notes_on_the_results": {"notes": ["The remaining notes are on the crystal's structure and ground state.", "The magnetic order is undecided, since a rougher run with opposed spins, which are slight within the atomic spheres, ended near or below parallel spins and wasn't followed up. DFT often gives a metal weak moments that the real one lacks, so this one's may not be real."]}, "run_times": {"this_property": ["Our DFT code, r²SCAN single point with Bader charges (24 atoms, 144 k-points, spin-polarised): 2.2 min on 16 vCPUs (AMD EPYC)."]}}